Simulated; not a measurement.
{"formula": "V3Si", "space_group": "I-42m", "property": "magnetic ground state among collinear orders", "method": {"name": "r²SCAN", "program": "dft", "known_error": "On metals of V to Ni other than oxides and halides in our tests, it told rightly whether a magnet has a net moment or is an antiferromagnet in 82 of 96, made strong magnets' net moments 14% too large on average, and gave moments to 13 of 22 that have no magnetic order. Its competing phases and elements may have used any of our builds. Put on one zero, their energies agreed within 0.13 meV per atom in nine of ten, but about one magnetic run in fifty ended in another state."}, "notes": ["The moments are spins alone, and a site's is that within a sphere whose radius is about 0.4 of its atom's shortest bond.", "A label such as V1 counts that element's sites, in the structure's order.", "Plain r²SCAN's moments in the antiferromagnetic metals that we tested were about right where the measured ones are large, but 1 to 2 μB too high where those are about 2 μB or less. Plain r²SCAN also gives moments, small or large, to many metals that have no magnetic order."], "caution": "Some of these results are doubtful; see the notes after them.", "structure": {"cell": {"a": 9.358, "c": 4.827}, "sites": [["V", "8f", 0.3508, 0, 0], ["V", "8i", 0.0832, 0.0832, 0.2297], ["V", "8i", 0.2159, 0.2159, 0.7697], ["Si", "8g", 0.288, 0, 0.5]], "relaxed_in": "r²SCAN", "starting_structure": "a calculated one from the Alexandria database"}, "values": {"magnetic_order": "antiferromagnetic", "kind_of_order_is_decided_in_this_method": false, "net_moment_μB_per_formula_unit": 0.0, "site_moments_μB": {"V1": [0.03, -0.03], "V2": [0.19, -0.19], "V3": [0.19, -0.19]}, "list_of_orders": [{"order": "the ground state's order (spins opposed in all of the V3–V3 pairs at 2.56 Å and none of the V2–V2 pairs at 2.70 Å)", "energy_meV_per_magnetic_atom": -0.7}, {"order": "no moments", "energy_meV_per_magnetic_atom": 0}]}, "ground_state": {"method": "r²SCAN", "program": "dft", "energy_above_hull_meV_per_atom": 115}, "notes_on_the_results": {"notes": ["By their coarse meshes of k-points, the list's energies can be several meV off.", "The crystal lies 115 meV per atom above another structure of this formula, a measured one (COD 2300555) in space group Pm-3n.", "The magnetic order is undecided, since the lowest states are too close to rank with confidence. The values are for one of them. Spins are parallel out to 2.20 Å, and opposed in all of the V3–V3 pairs at 2.58 Å and in all of the V2–V3 pairs at 2.67 Å. DFT often gives a metal weak moments that the real one lacks, so this one's may not be real.", "This is the lowest state found from ten collinear starts. The list's distances and energies, per magnetic atom, are from rougher runs with fewer k-points, on the structure relaxed from parallel spins. With the two compared states relaxed and with the full k-points, this state lies 1.1 meV per magnetic atom below the state without moments. The atoms that count as magnetic here are 2/3 of the V."]}}